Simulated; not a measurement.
{"formula": "GeSi", "space_group": "F-43m", "property": "point defect", "of": {"defect": "Ce on Si's site"}, "method": {"name": "DD-RSH-CAM supercell at one k-point, with the atoms relaxed from where r²SCAN left them after a search in PBEsol, and corrected for its size, with r²SCAN's changes of energy in a larger supercell of 128 atoms", "program": "VASP 6.6.1, with our DFT code for the band gap and the permittivities, and pydefect 0.10.1 for the correction", "known_error": "Levels of a 4f shell weren't checked against measurement, but in r²SCAN Eu's lay 1.1 and 2.9 eV nearer the valence band, in two crystals, than an empirical model of spectra puts them; those tests had no larger supercell and no relaxation in the hybrid. This method failed a later check on impurities of many sorts, though it would have passed without the cases in Ge. It missed 6 of 24 measured levels, and we allowed at most a fifth. With each missed one put at a band edge, it was off by 19% of the gap on average, and a guess of mid-gap by 28%. That leaves out 82 more, which it hadn't settled or hadn't been run for. Of the 17 in hosts other than Ge it missed 3, and was off by 14%, against that guess's 25%."}, "notes": ["Where Ce has a partly filled d or f shell, its levels are less sure, since its starting structures and spins come from semilocal functionals, and a hybrid too can misplace such a shell. Spin–orbit coupling is left out, though it is strong in the f shell of Ce.", "Each charge's spin was chosen at a k-point that splits degenerate levels, and in PBEsol unless another came close there, so a higher one may be the true one. An electron that might trap itself beside it wasn't sought. Only the nearest neighbours are listed, so longer bonds may be left out."], "caution": "Some of these results are doubtful; see the notes after them.", "values": {"host_band_gap_eV": 1.01, "further_charges_may_be_stable": true}, "structure": {"cell": {"a": 5.545}, "sites": [["Ge", "4a", 0, 0, 0], ["Si", "4c", 0.25, 0.25, 0.25]], "relaxed_in": "r²SCAN", "starting_structure": "a calculated one from the Materials Project"}, "ground_state": {"method": "r²SCAN", "program": "our DFT code", "energy_above_hull_meV_per_atom": 13, "magnetic_order": "none"}, "notes_on_the_results": {"notes": ["Charges from +2 to −4 were calculated, in a supercell of 54 atoms whose images lie 11.8 Å apart. There, at one mean-value k-point, away from Γ, VASP relaxed 32 defect structures with PBEsol, and then, with r²SCAN, the best at each charge that the defect held. A relaxation stops, often at its first step in the second functional, once it is predicted to gain under 4 meV more in the first or 8 meV in the second, and that gain is counted. One that runs out of steps may have up to 50 meV left. The size correction (after Kumagai and Oba) uses a static permittivity of 13.0.", "VASP then relaxed the perfect cell and seven of the defect's structures in DD-RSH-CAM, on the same lattice. The perfect cell's atoms hardly moved. The valence-band top is the perfect cell's highest level, moved by r²SCAN's step from its k-point to the true top, and the gap of 1.0 eV is DD-RSH-CAM's by our DFT code. DD-RSH-CAM's share of exact exchange falls from 100% at short range to 8% at long range, which is the inverse of the crystal's electronic permittivity, and is half way between at 0.4 Å.", "With r²SCAN, VASP also relaxed the states that are stable or nearly so in a larger supercell, of 128 atoms whose images lie 15.7 Å apart, and corrected them likewise. That changed their energies by +0.38 eV at +2, +0.48 eV at +1, +0.40 eV at 0, +0.27 eV at −1 and +0.21 eV at −2. DD-RSH-CAM wasn't run in that cell, and its energies at those charges are given the same changes. A still larger cell might move a level by up to as much again, either way.", "As the Fermi level rises through the gap, the defect's charge goes from +1 to −1. (+1/−1) lies 0.68 eV above the valence-band top and 0.32 eV below the conduction-band bottom. It takes more than one electron at once, but there the charge 0 lies 0.05 eV higher, so near that a negative U isn't shown.", "Counting from the valence-band top, the study from r²SCAN's energies, in HSE06's gap of 1.1 eV, has (+1/0) at 0.61 eV; (0/−1) at 0.65 eV. That puts (+1/0) 0.49 eV and (0/−1) 0.44 eV below HSE06's conduction-band bottom.", "At a charge of −1, with one unpaired electron and 98% of the atoms' spin on one Ce, it has 4 Ge at 2.78 to 2.96 Å and 2 Si at 3.13 Å, where Si had 4 Ge at 2.40 Å, and lies 1.1 Å off the site, and one Ge atom has moved 1.6 Å away from the defect's site, and two Ge have formed a bond of 2.78 Å. At a charge of +1, with one unpaired electron and 98% of the atoms' spin on one Ce, it has 4 Ge at 2.75 to 2.98 Å and 4 Si at 3.29 to 3.35 Å, where Si had 4 Ge at 2.40 Å, and lies 1.2 Å off the site, and one Ge atom has moved 0.9 Å away from the defect's site.", "In DD-RSH-CAM some of the charge is in a band at a charge of −4, so that state is left out.", "The defect's own relaxation in DD-RSH-CAM gained 0.03 eV at +2, 0.03 eV at +1, 0.01 eV at 0, 0.02 eV at −1, 0.02 eV at −2 and 0.02 eV at −3.", "The following capture's numbers are only for information, and aren't settled, since one of its two states isn't counted as stable. At a charge of −1 the defect can capture a hole from the valence-band top, which frees 0.63 eV. The atoms then move, by 4.8 amu^½ Å in mass-weighted distance, and give 0.19 eV to phonons, so the emission peaks at 0.44 eV. By the forces that set off that motion, the phonons' mean energy is 21 meV, and so the Huang–Rhys factor is 9.0. That makes the band 0.15 eV wide at half its height in the cold, and 0.24 eV at 300 K. The two states' parabolas cross 0.25 eV up, which is the classical barrier to capture without light. Any error in DD-RSH-CAM's gap passes into these energies. This capture is at the level (0/−1), 0.63 eV above the valence-band top and 0.38 eV below the conduction-band bottom. That isn't among the levels above, since the state at a charge of 0 misses being stable by 0.05 eV where it comes nearest. In that state, with two unpaired electrons and 69% of the atoms' spin on one Ce, it has 4 Ge at 2.78 to 2.98 Å and 2 Si at 3.20 Å, where Si had 4 Ge at 2.40 Å, and lies 1.2 Å off the site, and one Ge atom has moved 1.3 Å away from the defect's site, and two Ge have formed a bond of 2.77 Å.", "Another form of this crystal is 5 meV per atom lower, so this one may be unstable to a distortion that this supercell can't hold.", "The functionals r²SCAN, HSE06 and DD-RSH-CAM agree that this defect can turn positive (a donor level) or negative (an acceptor level), but not on its charges: in r²SCAN it is stable at a charge of +1, 0 and −1; in HSE06 and DD-RSH-CAM at +1 and −1. A level counts here however deep it is, and needn't dope the crystal. Further charges may be stable in HSE06 and DD-RSH-CAM. The one level that can be compared is (+1/−1): HSE06 and DD-RSH-CAM put it 65% and 67% of the way up their gaps, and differ by 2% of the gap. These results aren't independent: each hybrid starts from r²SCAN's structures and spins and tries no other charge, and r²SCAN takes HSE06's band edges.", "Across a series of dopants on Si's site in this crystal, r²SCAN, HSE06 and DD-RSH-CAM mostly agree on the trend of the levels that all three give as values. Among 7 dopants, 18 pairs of those levels have the same charges and lie at least 5% of the gap apart in some functional, and all three put 15 of these pairs in the same order. That leaves out any level that one of them doesn't settle, on which they may agree less. On whether a dopant can turn positive, negative, both or neither anywhere in the gap, they agree for 11 of the 14 whose stable charges all three give.", "The remaining notes are on the crystal's structure and ground state.", "At its size, the gap in r²SCAN is typically 20 to 40% too narrow, by our tests, and can be under half the real one."]}, "run_times": {"this_property": ["Our DFT code, r²SCAN DFPT permittivity and Born charges with their ground state (2 atoms, 7×7×7 k-mesh, 10×10×10 k-mesh for the density and further k-points of its own for the field's response): 20 s on 4 vCPUs (Intel Xeon Platinum 8488C).", "Our DFT code, RPA@r²SCAN dielectric matrix at one q-point with its ground state (2 atoms, 2×2×2 k-mesh, 383 empty bands, 150 eV screening cutoff): 2 s on 4 vCPUs (AMD EPYC).", "Our DFT code, DD-RSH-CAM single point (2 atoms, 7×7×7 k-mesh): 4 s on 16 vCPUs (AMD EPYC).", "Our DFT code, DD-RSH-CAM's screened stand-in single point with band energies (2 atoms, 7×7×7 k-mesh, bands at 3 k-points): 7 s on 16 vCPUs (AMD EPYC).", "Our DFT code, r²SCAN single point (2 atoms, 6×6×6 k-mesh): 2 s on 4 vCPUs (AMD EPYC 9R05).", "Our DFT code, HSE06 single point with band energies (2 atoms, 7×7×7 k-mesh, bands at 3 k-points): 6 s on 16 vCPUs (AMD EPYC).", "Our DFT code, r²SCAN single point with band energies (2 atoms, 432 k-points, bands at 4 k-points): 3 s on 4 vCPUs (Intel Xeon 6975P-C).", "Our DFT code, r²SCAN DFPT Γ-point phonons, permittivity and Born charges with their ground state (2 atoms, 7×7×7 k-mesh, 10×10×10 k-mesh for the density and further k-points of its own for the field's response): 12 s on 4 vCPUs (Intel Xeon 6975P-C).", "pydefect, finite-size charge corrections, 48 runs: 1 to 4 s each on 4 vCPUs, summing to 1.8 min.", "Its runs, timed or not, include those on the perfect crystal, and the semilocal search for the defect's structures."]}}